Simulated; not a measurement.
{"formula": "Bi2Ti2O7", "space_group": "C2/m", "property": "point defect", "of": {"defect": "Ti on Bi's site"}, "method": {"name": "r²SCAN supercell at one k-point, searched from several starting structures in PBEsol, corrected for its size, and set against HSE06's band edges", "program": "VASP 6.6.1, with our DFT code for the band edges and the permittivity, and pydefect 0.10.1 for the correction", "known_error": "This sort of defect wasn't checked systematically, but donors' levels deeper than 0.1 eV were 0.4 eV from measured ones on average, and anion vacancies' 0.6 eV; formation energies were 0.5 eV off for Schottky and Frenkel pairs, nearly all in halides, and a like calculation of neutral oxygen vacancies was 0.8 eV off."}, "notes": ["Charges from +1 to −3 were calculated, in a supercell of 66 atoms whose images lie 9.7 Å apart. There, at one mean-value k-point, away from Γ, VASP relaxed 20 defect structures with PBEsol, and then, with r²SCAN, the best at each charge that the defect held. A relaxation stops, often at its first step in the second functional, once it is predicted to gain under 4 meV more in the first or 8 meV in the second, and that gain is counted. One that runs out of steps may have up to 50 meV left. The size correction (after Kumagai and Oba) uses a static permittivity of 14 to 42 by axis.", "The band edges are HSE06's, by our DFT code, 3.9 eV apart. Aligned by the mean electrostatic potential, HSE06's valence-band top lies 0.40 eV below r²SCAN's, and its conduction-band bottom 0.36 eV above r²SCAN's, whose gap is 3.10 eV with the supercell's settings. These values leave out spin–orbit coupling, which narrows the ground state's gap by 0.32 eV. Unless it is said below, a deep level stays put while those edges move, so its depth changes by that edge's shift.", "Only the nearest neighbours are listed, so longer bonds may be left out.", "The remaining notes are on the crystal's structure and ground state.", "With spin–orbit coupling a gap in r²SCAN is usually too narrow, so it needn't be nearer the real one than the gap without."], "caution": "Some of these results are doubtful; see the notes after them.", "values": {"stable_charges": null, "transition_levels": null, "formation_energy_with_fermi_level_at_valence_band_top_eV": null, "formation_energy_with_fermi_level_in_mid_gap_eV": null}, "structure": {"cell": {"a": 7.598, "b": 8.203, "c": 5.18, "beta": 96.2}, "sites": [["Bi", "4g", 0, 0.2845, 0], ["Ti", "4i", 0.2391, 0, 0.4594], ["O", "2c", 0, 0, 0.5], ["O", "4i", 0.3922, 0, 0.7719], ["O", "8j", 0.2254, 0.3279, 0.7408]], "relaxed_in": "r²SCAN", "starting_structure": "a calculated one from the Alexandria database"}, "ground_state": {"method": "r²SCAN", "program": "our DFT code", "energy_above_hull_meV_per_atom": 47, "magnetic_order": "none"}, "notes_on_the_results": {"notes": ["The defect's levels aren't settled, since at a charge of −3 the whole cell rearranged. Started from the same rearrangement, the perfect supercell gains nothing that matters in PBEsol, so the rearrangement is the defect's own, and reaches too far for this cell.", "The study goes on without counting those runs of the defect, so none of the numbers below is settled. That leaves no calculated state at a charge of −3, though one there may be stable. It may lie far lower, so any formation energy below may be far too high, and any charge beyond those that were calculated is a guess. As the Fermi level rises through the gap, the defect's charge goes from +1 to 0, then −2. (+1/0) lies 2.87 eV above the valence-band top and 0.99 eV below the conduction-band bottom: its electron traps itself on a single Ti (one with 6 O neighbours). That comes from the closed shell's own orbital, counted from the band edge, which avoids the self-interaction that spreads such a carrier. This level moves with that edge, so HSE06's shift is no part of its depth. (0/−2) isn't settled: it comes out 3.63 eV above the valence-band top and 0.22 eV below the conduction-band bottom, but would move towards the trapped electron's level by as much as that one is too deep, divided by its change of charge. The crossing (+1/−2) doesn't depend on that, and lies 3.38 eV above the valence-band top. A missing state could only deepen the donor level.", "At a charge of +1, it has 6 O at 1.88 to 2.11 Å, where Bi had 6 O at 2.23 to 2.53 Å, and 2 O atoms have moved 0.7 to 0.9 Å towards the defect's site. At a charge of −2, with one unpaired electron and 75% of the atoms' spin on one Ti, it has 6 O at 2.00 to 2.15 Å, where Bi had 6 O at 2.23 to 2.53 Å, and 2 O atoms have moved 0.6 to 0.7 Å towards the defect's site. At a charge of 0 the defect has the trapped electron. 84% of its orbital is on one Ti. The Ti's 6 bonds to O, of 1.88 to 2.11 Å, lengthen by between 0.00 and 0.25 Å.", "Formation energy, not settled: 0.70 eV with the Fermi level in mid-gap (−1.23 eV at the valence-band top and 1.19 eV at the conduction-band bottom), under the conditions of growth that favour the defect most, with chemical potentials, counted from the elements at 0 K, of −5.52 eV for Ti and 0.00 eV for Bi, in equilibrium with elemental Bi, solid Bi₄Ti₃O₁₂ from the Materials Project and solid Bi₂Ti₄O₁₁ from the Materials Project. Under the conditions that favour it least, it costs 0.57 eV more. Where the energy is below zero, the defect would form until it had moved the Fermi level. These energies put the crystal 47 meV per atom above its competing phases of other formulas, so it is taken as level with them, which narrows the chemical potentials' range or fixes them.", "At a charge of 0 the defect can capture a hole from the valence-band top, which frees 2.87 eV. Its luminescence isn't settled, since its levels aren't, so these numbers are only for information. The atoms then move, by 3.5 amu^½ Å in mass-weighted distance, and give 0.94 eV to phonons, so the emission peaks at 1.92 eV. Of that relaxation, 0.31 eV is the correction for the cell's size, mostly for the ions' polarisation beyond it. The motion and its forces are only those within the cell. By the forces that set off that motion, the phonons' mean energy is 71 meV, and so the Huang–Rhys factor is 13. That makes the band 0.61 eV wide at half its height in the cold, and 0.65 eV at 300 K. The two states' parabolas cross 0.98 eV up, which is the classical barrier to capture without light. Any error in HSE06's gap passes into these energies.", "At a charge of −3 at least one starting structure didn't settle, or rearranged the whole cell, and is left out. Where Ti has a partly filled d or f shell, its levels are less sure, since r²SCAN misplaces such a shell.", "These further numbers aren't settled. A state at a charge of −3 isn't counted, since the whole cell rearranged. If it is counted, then by r²SCAN's own states, at +1, 0, −1, −2 and −3, without the trapped one, (+1/−3) lies 0.76 eV below the conduction-band bottom.", "The remaining notes are on the crystal's structure and ground state.", "Another structure of this formula, one from the Materials Project in space group Pna2_1, lies 29 meV per atom below the crystal.", "Without spin–orbit coupling, a wide gap in r²SCAN of an oxide of Bi is typically within about 10% of the measured edge of absorption."]}, "run_times": {"this_property": ["Our DFT code, r²SCAN single point (11 atoms, 54 k-points): 7 s on 4 vCPUs (AMD EPYC).", "Our DFT code, HSE06 single point with band energies (11 atoms, 36 k-points, bands at 4 k-points): 45 s on 16 vCPUs (AMD EPYC).", "Our DFT code, r²SCAN single point with band energies (11 atoms, 128 k-points, bands at 4 k-points): 8 s on 4 vCPUs (AMD EPYC).", "Our DFT code, r²SCAN DFPT Γ-point phonons, permittivity and Born charges with their ground state (11 atoms, 54 k-points, further k-points of its own for the field's response): 20 s on 16 vCPUs (AMD EPYC).", "pydefect, finite-size charge corrections, 30 runs: 2 to 6 s each on 4 vCPUs (AMD EPYC), summing to 92 s.", "Its runs, timed or not, include those on the perfect crystal, and any on an element, but not those behind its hull of competing phases."]}}